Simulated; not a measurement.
{"formula": "Y3Ni2PdAl3", "space_group": "P-62m", "property": "plasma frequency and Fermi velocity", "method": {"name": "r²SCAN", "program": "The DFT code and BoltzTraP2 26.3.1", "known_error": "In our tests on 28 metals, its plasma frequencies missed the measured ones by 13% in the median and were mostly too high, most of all in the magnets Fe and FeSn, at 1.7 and 2.6 times the measured."}, "notes": ["BoltzTraP2 interpolated the bands from 680 irreducible k-points. The sums over the Fermi surface are at 300 K, without spin–orbit coupling. The plasma frequency is Drude's, unscreened. All electrons are taken to have one mean free path λ, which isn't calculated. Correlations that make electrons heavier are left out."], "structure": {"cell": {"a": 7.057, "c": 3.909}, "sites": [["Y", "3f", 0.4216, 0, 0], ["Ni", "2d", "1/3", "2/3", 0.5], ["Pd", "1a", 0, 0, 0], ["Al", "3g", 0.7559, 0, 0.5]], "relaxed_in": "r²SCAN", "starting_structure": "a calculated one from the Open Quantum Materials Database"}, "values": {"plasma_frequency_eV": 4.11, "rms_fermi_velocity_1e5_m_per_s": 4.04, "resistivity_times_mean_free_path_1e-16_ohm_m2": 12.8, "lowest_plasma_frequency_eV": 3.36, "highest_plasma_frequency_eV": 5.3, "resistivity_times_mean_free_path_along_best_axis_1e-16_ohm_m2": 8.13, "resistivity_times_mean_free_path_along_worst_axis_1e-16_ohm_m2": 17.9}, "ground_state": {"method": "r²SCAN", "program": "dft", "energy_above_hull_meV_per_atom": 41, "magnetic_order": "none"}, "notes_on_the_results": {"notes": ["The plasma frequency is 3.36 eV in the ab plane and 5.30 along c, with a root mean square of 4.11. On their own k-mesh, these sums have 0.74 states per eV and atom at the Fermi level.", "The resistivity times λ is 17.9 × 10⁻¹⁶ Ω m² in the ab plane and 8.13 along c, with a harmonic mean of 12.8."]}, "run_times": {"this_property": ["r²SCAN single point with band energies (9 atoms, 360 k-points, bands at 56 k-points): 19 s on 4 vCPUs (AMD EPYC).", "r²SCAN single point with band energies, 6 runs (9 atoms, 360 k-points): from 12 s (bands at 126 k-points) to 19 s (bands at 320 k-points) on 16 vCPUs (AMD EPYC), summing to 96 s.", "BoltzTraP2, band interpolation and Boltzmann transport, 4 runs (9 atoms, 6 bands): from 5 s (56 irreducible k-points) to 9 s (680 irreducible k-points) on 4 vCPUs (AMD EPYC), summing to 24 s.", "Together these used 28 vCPU-minutes."]}}